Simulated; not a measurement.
{"formula": "Li3MnFe2(BO3)3", "space_group": "P1", "property": "effective masses", "method": {"name": "r²SCAN+U without spin–orbit coupling or phonons, as the bare bands' conductivity masses, averaged over each edge's carriers at 300 K", "program": "The DFT code and BoltzTraP2 26.3.1"}, "notes": ["A carrier's mass is the harmonic mean over directions.", "The distance to the next band is the least at one k-point, among the states within 0.1 eV of the edge.", "The moments are held in their order, which a real crystal may have lost at 300 K. Another order, even of nearly the same energy, can halve or double a heavy mass.", "Values are capped at 50 mₑ. A heavier mass is only rough, and the interpolation's noise can make it far too light.", "These masses can depend strongly on the U, and with the same U two codes differed by a quarter in one of our tests. Real carriers in such a crystal may hop as small polarons, which are left out.", "The remaining notes are on the crystal's structure and ground state.", "In our tests on oxides, the gap in r²SCAN with a U missed measured ones by 0.5 eV on average, and was about as often too wide as too narrow.", "r²SCAN+U can choose the wrong magnetic order, or give one to a crystal that really has none.", "With a U, an order of the d orbitals can distort a crystal far more than it really does."], "caution": "Some of these results are doubtful; see the notes after them.", "values": {"electron_mass_mₑ": 0.66, "electron_masses_by_direction_mₑ": {"at 11° from the normal to the bc plane": 0.47, "at 10° from b": 0.78, "at 11° from the normal to the ab plane": 0.86}, "electron_density_of_states_mass_mₑ": 0.66, "effective_density_of_conduction_states_at_300_K_per_cm3": 1.3e+19, "distance_to_the_next_conduction_band_of_its_spin_eV": 0.49, "hole_mass_mₑ": "over 50", "hole_masses_by_direction_mₑ": {"along a": 26, "at 8° from c": "over 50", "at 8° from the normal to the ac plane": "over 50"}, "hole_density_of_states_mass_mₑ": 26, "effective_density_of_valence_states_at_300_K_per_cm3": 3.4e+21, "distance_to_the_next_valence_band_of_its_spin_eV": 0.02}, "structure": {"cell": {"a": 3.124, "b": 8.075, "c": 8.098, "alpha": 60.42, "beta": 89.68, "gamma": 88.67}, "sites": [["Li", "1a", 0, 0, 0], ["Li", "1a", 0.0078, 0.3162, 0.4279], ["Li", "1a", 0.973, 0.578, 0.742], ["Mn", "1a", 0.4862, 0.284, 0.0977], ["Fe", "1a", 0.4841, 0.6778, 0.3583], ["Fe", "1a", 0.5174, 0.9311, 0.7108], ["B", "1a", 0.4929, 0.2999, 0.7212], ["B", "1a", 0.9923, 0.9622, 0.3936], ["B", "1a", 0.9943, 0.6309, 0.0605], ["O", "1a", 0.0288, 0.7217, 0.166], ["O", "1a", 0.0626, 0.0452, 0.505], ["O", "1a", 0.4812, 0.4126, 0.8062], ["O", "1a", 0.4922, 0.1038, 0.8335], ["O", "1a", 0.5051, 0.3842, 0.5261], ["O", "1a", 0.913, 0.7697, 0.4789], ["O", "1a", 0.9775, 0.4363, 0.1491], ["O", "1a", 0.9773, 0.7378, 0.865], ["O", "1a", 0.999, 0.0714, 0.1988]], "relaxed_in": "r²SCAN+U (U = 1.7 eV on Mn and 2.5 eV on Fe)", "starting_structure": "a calculated one from the Materials Project"}, "ground_state": {"method": "r²SCAN+U", "program": "dft", "energy_above_hull_meV_per_atom": 5, "magnetic_order": "antiferromagnetic"}, "notes_on_the_results": {"notes": ["Holes: 26.5 mₑ along a, 530 at 8° from c and 670 at 8° from the normal to the ac plane, with a harmonic mean of 73. Their density-of-states mass, with all bands and valleys, is 26.2 mₑ. At the edge's own wavevector, the next band of its spin lies 0.05 eV lower. Among the states within 0.1 eV of the edge, that vertical distance falls to about 0.02 eV.", "The magnetic cell is twice as large as the crystal's primitive cell. That folds the bands, so the next band can be the same one, brought from another wavevector.", "The remaining notes are on the crystal's structure and ground state.", "The crystal's relaxation began in space group Pm with 18 atoms in the primitive cell, and didn't keep that symmetry.", "The lowest calculated mixture of competing phases rests on the fitted energy of Fe, with which that metal's compounds are usually off by 0.1 eV for each of its atoms, and seldom by over 0.3. Alloys and other metal-rich compounds of Fe are left out in r²SCAN+U, and one of them might lower the mixture."], "on_the_method": {"known_error": "We have no test on magnets or on bands as narrow as its holes', whose masses depend strongly on the functional and the U, and whose real carriers often hop as small polarons."}}, "run_times": {"this_property": ["r²SCAN+U single point with band energies, 5 runs (36 atoms, 120 k-points, spin-polarised): from 80 s (bands at 82 k-points) to 4.3 min (bands at 320 k-points) on 16 vCPUs (Intel Xeon), summing to 16 min.", "BoltzTraP2, band interpolation and Boltzmann transport (36 atoms, 8 bands, 393 irreducible k-points): 6 s on 4 vCPUs (AMD EPYC).", "Together these used 4.2 vCPU-hours."]}}